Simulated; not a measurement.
{"material": "amorphous P₅Te₆₀Se₃₅", "family": "selector and phase-change alloys", "design": {"base": "Te", "second": "P", "second_percent": 5, "third": "Se", "third_percent": 35, "fourth": null, "fourth_percent": 0}, "nominal_atomic_percent": {"P": 5.0, "Se": 35.0, "Te": 60.0}, "method": "One cell of this glass, which learned potentials quenched from the melt and DFT then relaxed. One cell's values scatter about the glass's. The melts were cooled under a load, which was chosen to bring six trial glasses near their measured densities. So fast a quench leaves more disorder than a real glass has, and the composition may really crystallise or unmix. VASP then calculated the cells in r²SCAN+rVV10 at one k-point, without spin. A cell counts as relaxed if no force is over 0.15 eV/Å. A learned potential proposes how the ions follow a strain or a field, and directions in which it slides are pinned. That can leave one cell's modulus a fifth too high. The moduli are Voigt's averages, an upper bound. Neighbours are counted within 0.4 Å of the sum of their covalent radii but not across four-membered rings, and their means are over the atoms. The mean bond length averages each kind of bond's median. The formation energy is from the elements' crystals and molecules, whose runs had their own cutoff and k-meshes, with no correction. The electrons' responses are plain r²SCAN's. The spectrum is of independent electrons on a finer mesh, with the empty bands raised by HSE06's shift. Tauc's line is fitted where α is 100,000 to 400,000 per cm. The index is at 1550 nm, from that spectrum alone. The index leaves out the defects' absorption, below the Tauc gap or under 0.25 eV in r²SCAN. A nearly gapless cell's index can be a fifth from the others'.", "check_against_measurements": {"summary": "Against measurements on chalcogenide films and glasses, this method's mean error, and its root-mean-square error in a change, were: density 3% low and 4% (32 cases, and 1 with no value); Young's modulus 14% low and 20% (32 cases); index 7% high and 11% (18 cases); dielectric constant κ 4% high and 24% (8 cases, and 2 with no value); Tauc gap 22% low and 29% (27 cases). Over amorphous materials of all sorts, they were 1% high and 2% for 50 bond lengths, and 1% high and 13% for 53 coordination numbers. Between like materials the Tauc gap did no better than predicting no change. There were too few cases to judge dielectric constant κ. No formation energy or thermal conductivity was compared.", "properties": {"density": {"bar": "met", "least_change_taken_as_resolved": "10%"}, "Young's modulus": {"bar": "missed, with an error in a change of 20%, against a bar of 13% and 44% for predicting no change", "least_change_taken_as_resolved": "22%"}, "refractive index": {"bar": "missed, with an error in a change of 11%, against a bar of 3.5% and 22% for predicting no change", "least_change_taken_as_resolved": "13%"}, "mean bond length": {"bar": "missed, with an error in a change of 2.7% among films, against a bar of 2% and 22% for predicting no change", "least_change_taken_as_resolved": "4%"}, "mean coordination number": {"bar": "missed, with an error in a change of 13% (15% among films), against a bar of 10% and 69% for predicting no change", "least_change_taken_as_resolved": "17%"}}, "failed": {"Tauc gap, between like materials": "an error in a change of 29%, against a bar of 9% and 24% for predicting no change"}}, "doubts": ["Its gap in r²SCAN is under 0.25 eV on the spectrum's finer mesh, and defect levels often inflate such a cell's ε∞, which here is 19.9."], "atoms_in_the_cell": {"P": 6, "Se": 35, "Te": 60}, "density_g_per_cm3": 5.199, "youngs_modulus_gpa": 19.385, "mean_coordination": 2.238, "mean_bond_length_angstrom": 2.651, "formation_energy_ev_per_atom": 0.097, "refractive_index": 4.32, "tauc_gap_ev": 0.756, "bulk_modulus_gpa": 15.558, "shear_modulus_gpa": 7.5, "electronic_dielectric_constant": 19.939, "hse06_gap_between_levels_at_gamma_ev": 0.471, "failures": [], "structure_from_the_learned_potential": {"cubic_cell_side_angstrom": 14.908, "positions_angstrom": {"P": [[12.737, 0.683, 14.321], [13.918, 4.02, 8.975], [4.239, 13.204, 7.73], [7.748, 7.267, 10.787], [2.758, 4.757, 14.102], [2.523, 11.372, 13.131]], "Se": [[10.924, 6.405, 13.087], [8.941, 1.392, 14.257], [1.808, 13.909, 10.52], [12.571, 2.881, 13.728], [6.422, 12.698, 8.168], [12.378, 4.678, 10.493], [0.179, 0.146, 9.321], [1.011, 5.843, 13.098], [12.534, 8.606, 9.061], [2.833, 10.738, 3.229], [5.858, 6.003, 10.411], [0.347, 13.465, 6.552], [14.382, 5.914, 8.011], [1.106, 2.134, 4.381], [13.162, 2.386, 7.724], [5.22, 2.331, 4.94], [3.459, 11.066, 7.573], [11.24, 10.556, 9.364], [9.658, 11.405, 3.556], [2.159, 9.414, 14.354], [7.155, 9.244, 9.801], [3.594, 10.719, 11.224], [2.486, 12.392, 1.603], [12.658, 12.203, 8.415], [8.088, 6.956, 0.579], [0.833, 3.177, 10.174], [4.124, 12.746, 14.047], [13.154, 0.944, 1.602], [12.487, 9.204, 3.063], [2.351, 4.798, 1.383], [13.229, 8.228, 11.287], [14.736, 14.874, 13.441], [12.339, 7.597, 14.582], [9.078, 6.197, 9.303], [5.272, 13.567, 12.117]], "Te": [[11.308, 11.101, 12.688], [11.85, 14.579, 5.388], [9.609, 3.302, 4.247], [9.227, 9.281, 6.777], [1.38, 2.01, 6.869], [1.712, 9.147, 10.526], [13.753, 5.598, 0.755], [6.771, 5.381, 8.044], [4.19, 4.738, 4.558], [10.137, 2.618, 8.252], [5.135, 1.928, 0.238], [14.704, 12.925, 4.092], [11.502, 4.754, 2.363], [9.023, 5.779, 5.357], [13.104, 4.709, 4.8], [11.539, 6.089, 6.665], [5.427, 3.181, 12.727], [4.247, 1.823, 7.252], [6.496, 8.747, 7.28], [3.226, 0.948, 11.454], [7.97, 2.083, 11.964], [7.317, 11.814, 11.891], [7.269, 2.501, 8.7], [8.296, 12.157, 5.649], [3.334, 7.664, 7.43], [10.466, 0.245, 2.986], [11.566, 2.409, 11.357], [7.148, 14.621, 9.889], [7.91, 14.781, 4.407], [12.881, 10.33, 5.321], [4.78, 6.303, 13.935], [10.167, 13.323, 11.46], [5.143, 11.426, 4.246], [0.137, 8.648, 6.105], [8.307, 13.882, 0.028], [4.302, 13.874, 5.254], [9.8, 9.03, 0.693], [4.013, 8.307, 0.81], [9.508, 4.973, 14.663], [3.462, 7.795, 4.64], [6.196, 8.405, 4.144], [1.689, 14.677, 2.945], [11.541, 11.926, 0.44], [3.719, 4.866, 7.748], [0.269, 2.979, 1.463], [12.668, 14.19, 10.214], [14.323, 11.969, 0.723], [9.363, 8.792, 4.015], [14.638, 9.343, 1.686], [7.149, 3.021, 1.894], [9.811, 14.908, 7.237], [6.292, 5.546, 2.84], [6.463, 14.138, 2.037], [6.37, 9.825, 13.506], [1.601, 1.833, 13.824], [2.003, 5.374, 10.746], [0.133, 6.745, 4.134], [7.512, 10.644, 0.983], [14.377, 10.408, 11.897], [0.921, 11.393, 8.072]]}}, "structure_relaxed_by_dft": {"cubic_cell_side_angstrom": 15.019, "positions_angstrom": {"P": [[12.529, 0.964, 14.622], [14.109, 3.978, 9.033], [3.95, 13.243, 7.667], [7.998, 6.974, 10.926], [2.717, 4.767, 14.155], [2.856, 11.183, 12.997]], "Se": [[11.151, 6.846, 13.249], [8.81, 1.524, 14.318], [1.452, 13.64, 11.07], [12.44, 3.132, 13.876], [6.081, 12.695, 8.217], [12.55, 4.665, 10.526], [15.009, 14.895, 9.67], [0.893, 5.71, 13.098], [12.593, 8.618, 9.347], [2.919, 10.867, 3.417], [6.096, 5.865, 10.351], [14.853, 13.579, 6.609], [14.505, 5.933, 8.121], [1.326, 1.975, 4.691], [13.445, 2.34, 7.772], [5.541, 2.531, 4.681], [3.061, 11.212, 7.126], [11.186, 10.471, 9.724], [9.65, 11.556, 3.565], [2.156, 9.601, 14.492], [7.582, 9.09, 10.118], [4.008, 10.009, 11.392], [2.73, 12.505, 1.803], [12.319, 12.232, 8.602], [8.053, 6.979, 0.468], [0.939, 3.168, 10.107], [4.377, 12.461, 14.105], [13.049, 1.266, 1.78], [12.625, 9.232, 3.085], [2.383, 4.885, 1.354], [13.48, 8.27, 11.521], [14.417, 0.079, 13.73], [12.634, 7.989, 14.81], [9.346, 6.141, 9.324], [5.219, 13.707, 12.243]], "Te": [[11.318, 11.117, 12.957], [11.945, 14.813, 5.101], [9.69, 3.586, 4.138], [9.321, 9.526, 6.808], [2.098, 0.962, 6.794], [1.73, 9.336, 10.282], [13.922, 5.85, 0.708], [7.149, 5.393, 7.939], [4.155, 4.765, 4.544], [10.515, 2.67, 8.243], [5.067, 2.051, 0.253], [14.778, 12.903, 4.141], [11.622, 5.06, 2.321], [9.244, 6.029, 5.511], [13.218, 4.794, 4.764], [11.846, 6.126, 6.803], [5.168, 3.098, 12.755], [4.849, 1.838, 7.055], [6.748, 8.779, 7.625], [2.941, 0.584, 11.844], [7.836, 2.149, 12.028], [7.328, 12.187, 11.449], [7.641, 2.639, 8.573], [8.362, 12.266, 5.682], [3.465, 7.513, 7.74], [10.492, 0.71, 2.844], [11.498, 2.548, 11.456], [6.849, 14.73, 9.749], [7.935, 14.905, 4.279], [12.96, 10.403, 5.307], [4.631, 6.43, 13.995], [9.966, 13.288, 11.96], [5.281, 11.5, 4.42], [0.088, 8.692, 6.168], [8.248, 14.077, 14.964], [4.136, 14.07, 5.279], [9.602, 9.048, 0.856], [4.03, 8.436, 0.77], [9.834, 5.216, 14.671], [3.528, 7.833, 4.98], [6.189, 8.578, 4.439], [1.664, 14.693, 2.992], [11.619, 12.112, 0.546], [4.022, 4.683, 7.789], [0.304, 3.253, 1.657], [12.648, 14.204, 10.287], [14.346, 12.162, 0.694], [9.421, 8.931, 3.978], [14.771, 9.559, 1.728], [7.063, 3.325, 1.771], [10.103, 0.127, 7.118], [6.128, 5.818, 2.792], [6.441, 14.275, 2.018], [7.031, 9.904, 13.116], [1.485, 1.563, 14.254], [2.041, 5.34, 10.818], [0.17, 6.813, 4.185], [7.509, 10.873, 0.684], [14.744, 10.432, 11.949], [0.738, 11.486, 8.201]]}}, "run_times": ["melt and quench on a learned NEP in LAMMPS, and an anneal on PET-MAD-S 1.6, 6 runs (99 to 101 atoms): 1,042 to 1,069 s each on 4 vCPUs (AMD EPYC).", "r²SCAN+rVV10 relaxation in VASP, 6 runs (99 to 101 atoms): 1,960 to 2,733 s each on 16 vCPUs (AMD EPYC, Intel Xeon).", "r²SCAN response to a field in VASP, with no result, 3 runs: 104 to 9,471 s each on 16 vCPUs (AMD EPYC, Intel Xeon).", "r²SCAN+rVV10 elastic constants in VASP, 4 runs (99 to 101 atoms): 1,108 to 2,246 s each on 16 vCPUs (AMD EPYC, Intel Xeon).", "HSE06 levels in VASP, 4 runs (99 to 101 atoms): 193 to 439 s each on 16 vCPUs (AMD EPYC, Intel Xeon).", "r²SCAN optical spectrum in VASP, 4 runs (99 to 101 atoms): 629 to 884 s each on 16 vCPUs (AMD EPYC, Intel Xeon).", "r²SCAN response to a field in VASP (101 atoms): 2,663 s on 16 vCPUs (Intel Xeon).", "r²SCAN+rVV10 force constants in VASP (101 atoms): 828 s on 16 vCPUs (Intel Xeon).", "r²SCAN+rVV10 elastic constants in VASP, with no result, 2 runs: 268 to 299 s each on 16 vCPUs (AMD EPYC, Intel Xeon)."]}